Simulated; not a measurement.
{"formula": "Pd2HfIn", "space_group": "Fm-3m", "property": "relaxed structure and ground state", "method": {"name": "PBE", "program": "dft", "in_general": "The crystal is relaxed with density functional theory in a plane-wave PAW code, using PBE, a GGA functional, with spin. DFT starts from a learned potential's guess (PET-MAD or PET-OMat) where that lies near the starting structure, and from the starting structure too where the guess goes far. A few collinear magnetic orders are tried wherever a moment survives, and the relaxation keeps the starting symmetry unless such an order lowers it. All this is at 0 K, for perfectly ordered crystals, without zero-point energy, spin–orbit coupling, a Hubbard U or long-range dispersion forces."}, "values": {"volume_Å3_per_atom": 17.97, "density_g_per_cm3": 11.69, "formation_energy_eV_per_atom": -0.676, "band_gap_eV": 0.0, "magnetic_order": "none"}, "structure": {"cell": {"a": 6.6}, "sites": [["Pd", "8c", 0.25, 0.25, 0.25], ["Hf", "4a", 0, 0, 0], ["In", "4b", 0.5, 0.5, 0.5]], "relaxed_in": "PBE", "starting_structure": "a calculated one from the Materials Cloud three-dimensional crystals database, as copied in the data set Massive Atomic Diversity", "before_relaxation": {"space_group": "Fm-3m", "cell": {"a": 6.502}, "sites": [["Pd", "8c", 0.25, 0.25, 0.25], ["Hf", "4a", 0, 0, 0], ["In", "4b", 0.5, 0.5, 0.5]]}}, "notes_on_the_results": {"notes": ["Relaxed Pd₂HfIn: space group Fm-3m, 4 atoms in the primitive cell, 17.97 Å³ per atom, 11.69 g/cm³", "Neighbours: Pd has 4 In at 2.86 Å, 4 Hf at 2.86 Å and 6 Pd at 3.30 Å. Hf has 8 Pd at 2.86 Å and 6 In at 3.30 Å. In has 8 Pd at 2.86 Å and 6 Hf at 3.30 Å.", "Formation energy: −0.676 eV per atom, from fcc Pd (space group Fm-3m), hcp Hf (space group P6_3/mmc) and tetragonal In (space group I4/mmm).", "Magnetism: no moments. No lower state came from starting with parallel or opposed spins.", "Band gap (PBE): none, so it is a metal. The density of states at the Fermi level, averaged over about 0.1 eV, is 0.60 per eV per atom."]}, "run_times": {"this_calculation": ["PBE single point, 8 runs: from 3 s (4 atoms, 432 k-points, light settings) to 7 s (8 atoms, 256 k-points, spin-polarised, light settings) on 4 vCPUs (AMD EPYC), summing to 35 s.", "PBE relaxation, 2 runs (4 atoms): 5 s (8×8×8 k-mesh, 5 steps) and 7 s (14×14×14 k-mesh, 4 steps) on 4 vCPUs (AMD EPYC).", "PBE single point with band energies (4 atoms, 9×9×9 k-mesh, bands at 108 k-points): 5 s on 4 vCPUs (AMD EPYC).", "Together these used 3.5 vCPU-minutes."]}}